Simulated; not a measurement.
{"formula": "Li6AsS5I", "space_group": "Cc", "property": "Pockels effect", "method": {"name": "r²SCAN perturbation theory for χ⁽²⁾, the Raman tensors, the Born charges and the vibrations at Γ, in a clamped cell at 0 K and at low optical frequency", "program": "The DFT code, with our own scripts for combining those by Veithen, Gonze and Ghosez's formula", "known_error": "In our tests on ten bulk crystals with gaps over 1.5 eV in r²SCAN, a main entry was typically 16% from the measured one and 0.6 to 1.3 times it, but three or four times off against films of AlN and GaN, and other entries were rougher."}, "notes": ["r is in Voigt's notation, with x along a, y along b and z normal to both. Symmetry gives the entries that aren't listed, and all change sign in the inverted crystal.", "Each largest value is over all polarisations of the light and directions of the field. The field's sense, which isn't given, is the one that makes r positive, and its parts' signs follow that.", "A field E changes the refractive index n by −n³rE/2.", "The electrons' and the ions' parts are given for the six largest entries only.", "The values leave out spin–orbit coupling.", "The remaining notes are on the crystal's structure and ground state.", "The gap in r²SCAN is typically 20 to 30% too narrow, by our tests.", "With spin–orbit coupling a gap in r²SCAN is usually too narrow, so it needn't be nearer the real one than the gap without."], "caution": "The crystal's structure or ground state is in some doubt; see the notes after the results.", "structure": {"cell": {"a": 12.545, "b": 7.163, "c": 12.637, "beta": 108.96}, "sites": [["Li", "4a", 0, 0.0018, 0], ["Li", "4a", 0.0149, 0.4807, 0.4997], ["Li", "4a", 0.0173, 0.333, 0.2], ["Li", "4a", 0.1866, 0.249, 0.9214], ["Li", "4a", 0.2069, 0.01, 0.6928], ["Li", "4a", 0.2886, 0.4183, 0.1873], ["As", "4a", 0.2501, 0.2443, 0.4528], ["S", "4a", 0.067, 0.2352, 0.3941], ["S", "4a", 0.1232, 0.2519, 0.0802], ["S", "4a", 0.3036, 0.4925, 0.3855], ["S", "4a", 0.3125, 0.0025, 0.8926], ["S", "4a", 0.314, 0.2533, 0.6343], ["I", "4a", 0.0063, 0.2505, 0.6951]], "relaxed_in": "r²SCAN", "starting_structure": "a calculated one from the Materials Cloud three-dimensional crystals database, as copied in the data set Massive Atomic Diversity"}, "values": {"largest_r_pm_per_V": 1.87, "largest_n3r_pm_per_V": 14.7, "largest_n3r_over_the_permittivity_along_the_field_pm_per_V": 2.0, "of_the_largest_r": {"light_polarised": "at θ = 72° from z and φ = 0° from x", "field": "at θ = 41° from z and φ = 0° from x", "electrons_part_pm_per_V": 0.13, "ions_part_pm_per_V": 1.74, "clamped_permittivity_along_the_field": 7.32, "vibrations_that_give_most": [{"frequency_cm-1": 182, "part_pm_per_V": 0.51, "kinetic_energy": "52% on S and 45% on Li"}, {"frequency_cm-1": 433, "part_pm_per_V": 0.4, "kinetic_energy": "56% on Li, 26% on S and 18% on As"}]}, "of_the_largest_n3r": {"light_polarised": "at θ = 9° from z and φ = 180° from x", "field": "at θ = 10° from z and φ = 180° from x", "refractive_index": 1.993, "r_pm_per_V": 1.86, "electrons_part_pm_per_V": 0.31, "ions_part_pm_per_V": 1.55, "vibrations_that_give_most": [{"frequency_cm-1": 131, "part_pm_per_V": 0.63, "kinetic_energy": "54% on S, 26% on Li and 18% on As"}, {"frequency_cm-1": 209, "part_pm_per_V": 0.44, "kinetic_energy": "55% on Li and 39% on S"}]}, "r_pm_per_V": {"r33": 1.72, "r13": -1.35, "r21": 1.33, "r11": -0.84, "r51": -0.7, "r62": 0.68, "r53": -0.6, "r31": -0.53, "r42": -0.42, "r23": -0.05}, "electrons_parts_pm_per_V": {"r33": 0.23, "r13": -0.19, "r21": 0.33, "r11": 0.29, "r51": -0.19, "r62": 0.33}, "ions_parts_pm_per_V": {"r33": 1.49, "r13": -1.16, "r21": 1.0, "r11": -1.13, "r51": -0.52, "r62": 0.35}, "refractive_indices_for_light_polarised": {"at θ = 67° from z and φ = 0° from x": 1.987, "at θ = 23° from z and φ = 180° from x": 1.993, "along b": 2.008}}, "ground_state": {"method": "r²SCAN", "program": "dft", "energy_above_hull_meV_per_atom": 0, "magnetic_order": "none"}, "notes_on_the_results": {"notes": ["The electrons' response keeps r²SCAN's own gap, which is about 1.8 eV on its k-mesh, though a mesh can miss the band edges. The cell is clamped, as above its acoustic resonances, so the part that a piezoelectric strain adds is left out.", "The ratio of n³r to the clamped permittivity along the field is largest for about the same light and field as r.", "The remaining notes are on the crystal's structure and ground state.", "The competing phase LiI in space group P6_3mc has its ions in tetrahedra, and isn't the usual form, which is rock salt."]}, "run_times": {"this_property": ["r²SCAN DFPT Raman tensors and χ⁽²⁾ with their ground state (26 atoms, 32 k-points, 75-point k-mesh for the density and further k-points of its own for the field's response): 15 min on 16 vCPUs (Intel Xeon).", "r²SCAN DFPT Γ-point phonons, permittivity and Born charges with their ground state (26 atoms, 32 k-points, further k-points of its own for the field's response): 2.9 min on 16 vCPUs (Intel Xeon).", "Together these used 4.8 vCPU-hours."]}}